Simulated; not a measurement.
{"formula": "Cu2SiS3", "space_group": "Fdd2", "property": "Bader charges", "method": {"name": "r²SCAN, with Bader's analysis of the density", "program": "our DFT code", "known_error": "In our tests on over 100 crystals, our DFT code's and VASP's mean charges of an element differed by 0.01 e in the median, and by about 0.3 e at most, in perchlorates, where our DFT code's match a calculation with all the electrons."}, "notes": ["Sites are numbered by element in the order of the structure's list, and are given only where an element's atoms differ by 0.05 e or more.", "A Bader charge is not an oxidation state: in a salt it's usually smaller, and in an alloy it also counts how the atoms share the space.", "Our own script averages the atoms' charges, and gives any maximum of the density on a bond between two like atoms of a non-metal or metalloid to those atoms.", "The remaining notes are on the crystal's structure and ground state.", "r²SCAN puts Cu's and Ag's filled d levels too high, so such a compound's gap is typically 0.6 to 1.1 eV too narrow, and can close."], "values": {"mean_charges_e": {"Cu": 0.55, "Si": 2.56, "S": -1.22}, "charges_of_unlike_sites_e": {"S1": -1.19, "S2": -1.19, "S3": -1.27}, "mean_basin_volumes_Å3": {"Cu": 13.4, "Si": 6.5, "S": 23.8}}, "structure": {"cell": {"a": 7.361, "b": 22.199, "c": 10.246}, "sites": [["Cu", "8a", 0, 0, 0], ["Cu", "8a", 0, 0, 0.4956], ["Cu", "16b", 0.0045, 0.1707, 0.4965], ["Si", "16b", 0.0182, 0.3338, 0.4975], ["S", "16b", 0.0034, 0.2429, 0.8784], ["S", "16b", 0.0082, 0.0852, 0.3734], ["S", "16b", 0.0122, 0.4145, 0.368]], "relaxed_in": "r²SCAN", "starting_structure": "a calculated one from the Alexandria database"}, "ground_state": {"method": "r²SCAN", "program": "our DFT code", "energy_above_hull_meV_per_atom": 10, "magnetic_order": "none"}, "run_times": {"this_property": ["Our DFT code, r²SCAN single point with Bader charges (24 atoms, 96 k-points): 28 s on 16 vCPUs (AMD EPYC)."]}}